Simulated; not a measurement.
{"formula": "AgZn2", "space_group": "Cmcm", "property": "electric field gradients and quadrupole couplings", "method": {"name": "r²SCAN", "program": "dft", "known_error": "In our tests on 74 crystals, 83 quadrupole couplings of various elements lay typically 10% from the measured ones, and within 25% four times in five, though small ones can be far off."}, "notes": ["The gradients are for atoms at rest. Vzz is the tensor's principal value of largest size. A coupling is the size of eQVzz/h, for the isotope's tabulated quadrupole moment Q (Stone, IAEA, INDC(NDS)-0833, 2021)."], "caution": "Some of these results are doubtful; see the notes after them.", "values": {"sites": {"Ag": {"Vzz_1e21_V_per_m2": -2.15, "asymmetry": 0.34}, "Zn": {"Vzz_1e21_V_per_m2": 1.17, "asymmetry": 0.05, "Vzz_axis": "at 81° to its shortest bond (to Zn)", "isotope": "67Zn", "quadrupole_coupling_size_MHz": 3.46, "highest_NQR_line_MHz": 1.04}}}, "structure": {"cell": {"a": 8.569, "b": 4.776, "c": 4.416}, "sites": [["Ag", "4c", 0, 0.1896, 0.25], ["Zn", "8g", 0.1739, 0.6707, 0.25]], "relaxed_in": "r²SCAN", "starting_structure": "a calculated one from the Alexandria database"}, "ground_state": {"method": "r²SCAN", "program": "dft", "energy_above_hull_meV_per_atom": 9, "magnetic_order": "none"}, "notes_on_the_results": {"notes": ["Among the atoms of Zn, Vzz lies along 2 different directions.", "At Ag, a coarser mesh of k-points may change the gradient by up to a quarter, or by 0.04 × 10²¹ V/m² where it is small.", "The remaining notes are on the crystal's structure and ground state.", "The crystal lies 9 meV per atom above another structure of this formula, one built by analogy with a form of AgBe₂, in space group Fd-3m."]}, "run_times": {"this_property": ["r²SCAN single point with electric field gradients (6 atoms, 4,320 k-points): 15 s on 16 vCPUs (AMD EPYC).", "r²SCAN single point with electric field gradients (6 atoms, 2,160 k-points): 30 s on 4 vCPUs (AMD EPYC).", "Together these used 6.0 vCPU-minutes."]}}